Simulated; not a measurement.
{"formula": "Na4CeY3S8", "space_group": "R-3m", "property": "electric field gradients and quadrupole couplings", "method": {"name": "r²SCAN", "program": "dft", "known_error": "In our tests on 74 crystals, none a known magnet or with a U, 83 quadrupole couplings lay typically 10% from the measured ones, but small ones can be far off, and in four salts with nearly degenerate d orbitals Fe's Mössbauer splittings were mostly 1.6 to 3 times too large."}, "notes": ["The gradients are for atoms at rest. Vzz is the tensor's principal value of largest size. A coupling is the size of eQVzz/h, for the isotope's tabulated quadrupole moment Q (Stone, IAEA, INDC(NDS)-0833, 2021). A site's number counts its element's sites in the structure's order.", "Spin–orbit coupling is left out, which can move the gradients at and beside Ce. In our tests it moved some heavy elements' by next to nothing, and Bi's in Bi₂Se₃ by over half.", "The gradients are those of the magnetic state, whose order, uneven filling of the orbitals or slight distortion can give a site a gradient or an asymmetry that the structure's symmetry forbids. Where it makes a site's atoms differ, the largest is given. An NQR line leaves out the hyperfine field of that order, which would split it.", "The remaining notes are on the crystal's structure and ground state.", "r²SCAN leaves the 4f electron of trivalent Ce at the Fermi level, which can make an insulator a metal. A partly filled 4f shell has several states in r²SCAN, and a calculation can end in one that is up to 0.1 eV per atom above the lowest.", "Beside the open 4f shell of trivalent Ce, Eu or Yb, the gap in r²SCAN usually opens at the 4f levels, and was 4 to 8 times too narrow in our tests on five oxides.", "r²SCAN can choose the wrong magnetic order, or give one to a crystal that really has none."], "caution": "The crystal's structure or ground state is in some doubt; see the notes after the results.", "values": {"sites": {"Na1": {"Vzz_1e21_V_per_m2": -0.174, "asymmetry": 0.0, "Vzz_axis": "along c", "isotope": "23Na", "quadrupole_coupling_size_MHz": 0.438, "highest_NQR_line_MHz": 0.219}, "Na2": {"Vzz_1e21_V_per_m2": -0.105, "asymmetry": 0.37, "Vzz_axis": "at 31° to its shortest bond (to S)", "isotope": "23Na", "quadrupole_coupling_size_MHz": 0.263, "highest_NQR_line_MHz": 0.135}, "Ce": {"Vzz_1e21_V_per_m2": null}, "Y": {"Vzz_1e21_V_per_m2": 1.76, "asymmetry": 0.29}, "S1": {"Vzz_1e21_V_per_m2": -0.43, "asymmetry": 0.0, "isotope": "33S", "quadrupole_coupling_size_MHz": 0.716, "highest_NQR_line_MHz": 0.358}, "S2": {"Vzz_1e21_V_per_m2": -1.45, "asymmetry": 0.23, "isotope": "33S", "quadrupole_coupling_size_MHz": 2.43, "highest_NQR_line_MHz": 1.23}}}, "structure": {"cell": {"a": 8.051, "c": 19.861}, "sites": [["Na", "3a", 0, 0, 0], ["Na", "9e", 0.5, 0, 0], ["Ce", "3b", 0, 0, 0.5], ["Y", "9d", 0.5, 0, 0.5], ["S", "6c", 0, 0, 0.2425], ["S", "18h", 0.1624, 0.8376, 0.0898]], "relaxed_in": "r²SCAN", "starting_structure": "a calculated one from the Alexandria database"}, "ground_state": {"method": "r²SCAN", "program": "dft", "energy_above_hull_meV_per_atom": 6, "magnetic_order": "ferromagnetic", "kind_of_order_is_decided_in_this_method": false}, "notes_on_the_results": {"notes": ["In 10²¹ V/m², Vzz comes out as +4.31 (asymmetry 0.00) at Ce. That isn't given as a value, since the f shell may be partly filled, and this calculation can't be relied on for which of its orbitals are filled.", "The remaining notes are on the crystal's structure and ground state.", "The magnetic order is undecided, since the lowest states are too close to rank with confidence. The spins lie 8.1 Å or more apart and hardly couple, so they would be paramagnetic at all but the lowest temperatures."]}, "run_times": {"this_property": ["r²SCAN single point with electric field gradients (16 atoms, 128 k-points, spin-polarised): 9 s on 16 vCPUs (AMD EPYC)."]}}